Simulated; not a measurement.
{"material": "amorphous Ge₅₀Si₅₀ oxide", "family": "silicate glasses and oxynitrides", "design": {"base": "Si", "second": "Ge", "second_percent": 50, "third": null, "third_percent": 0, "fourth": null, "fourth_percent": 0, "nitrogen": 0}, "nominal_atomic_percent": {"Ge": 16.67, "O": 66.67, "Si": 16.67}, "method": "One cell of this glass, which learned potentials quenched from the melt and DFT then relaxed. One cell's values scatter about the glass's. Springs kept the hot anions from pairing. So fast a quench leaves more disorder than a real glass has, and the composition may really crystallise or unmix. VASP then calculated the cells in r²SCAN+rVV10 at one k-point, without spin. A cell counts as relaxed if no force is over 0.15 eV/Å. A learned potential proposes how the ions follow a strain or a field, and directions in which it slides are pinned. That can leave one cell's modulus a fifth too high. The moduli are Voigt's averages, an upper bound. Neighbours are counted within 1.32 times the cation's usual distance to its three nearest anions, and their means are over the cations. The mean bond length averages each kind of bond's median. The formation energy is from the elements' crystals and molecules, whose runs had their own cutoff and k-meshes, with no correction. The electrons' responses are plain r²SCAN's. The spectrum is of independent electrons on a finer mesh, with the empty bands raised by HSE06's shift. Tauc's line is fitted where α is 30,000 to 200,000 per cm, and no gap is given where it ends well below the cells' lowest transitions. The index is at 633 nm, from ε∞ in a finite field, with that spectrum's dispersion.", "check_against_measurements": {"summary": "Against measurements on dense films and bulk glasses of oxides and oxynitrides, this method's mean error, and its root-mean-square error in a change, were: density 1% low and 5% (45 cases); Young's modulus 18% low and 21% (29 cases); index 1% high and 3% (34 cases); dielectric constant κ 3% low and 37% (76 cases); Tauc gap 13% low and 23% (31 cases, and 1 with no value). Over amorphous materials of all sorts, they were 1% high and 2% for 50 bond lengths, and 1% high and 13% for 53 coordination numbers. No formation energy or thermal conductivity was compared.", "properties": {"density": {"bar": "met", "least_change_taken_as_resolved": "12%"}, "Young's modulus": {"bar": "missed, with an error in a change of 21% (23% among films), against a bar of 11% and 64% for predicting no change", "least_change_taken_as_resolved": "26%"}, "refractive index": {"bar": "missed, with an error in a change of 4.1% among films, against a bar of 3.5% and 19% for predicting no change", "least_change_taken_as_resolved": "7%"}, "dielectric constant κ": {"bar": "missed, with an error in a change of 37% (45% among films), against a bar of 15% and 90% for predicting no change", "least_change_taken_as_resolved": "45%"}, "Tauc gap": {"bar": "missed, with an error in a change of 23%, against a bar of 9% and 39% for predicting no change", "least_change_taken_as_resolved": "26%"}, "mean bond length": {"bar": "missed, with an error in a change of 2.7% among films, against a bar of 2% and 22% for predicting no change", "least_change_taken_as_resolved": "4%"}, "mean coordination number": {"bar": "missed, with an error in a change of 13% (15% among films), against a bar of 10% and 69% for predicting no change", "least_change_taken_as_resolved": "17%"}}}, "atoms_in_the_cell": {"Ge": 17, "O": 68, "Si": 17}, "density_g_per_cm3": 2.881, "youngs_modulus_gpa": 51.796, "mean_coordination": 4.029, "mean_bond_length_angstrom": 1.687, "formation_energy_ev_per_atom": -2.335, "bulk_modulus_gpa": 23.73, "shear_modulus_gpa": 22.793, "failures": [], "structure_from_the_learned_potential": {"cubic_cell_side_angstrom": 11.848, "positions_angstrom": {"Ge": [[2.614, 6.532, 4.725], [9.524, 1.327, 9.065], [11.173, 2.046, 11.783], [0.198, 6.033, 9.074], [5.13, 6.652, 9.11], [6.399, 3.198, 1.65], [6.179, 10.115, 5.833], [9.206, 1.974, 2.427], [8.692, 10.233, 9.71], [4.28, 2.855, 6.837], [0.967, 3.824, 4.787], [8.756, 0.011, 5.011], [2.973, 4.382, 9.291], [8.544, 4.663, 6.281], [4.48, 0.604, 1.188], [0.404, 7.989, 6.368], [10.422, 9.159, 4.401]], "O": [[7.142, 3.758, 5.822], [0.824, 1.404, 11.107], [3.731, 5.871, 9.819], [10.584, 8.16, 5.855], [7.443, 9.353, 8.838], [3.881, 7.357, 5.572], [5.37, 10.248, 7.381], [6.084, 3.705, 9.575], [10.076, 7.509, 0.459], [6.434, 3.997, 3.198], [9.746, 3.487, 6.524], [6.304, 1.272, 10.268], [5.877, 5.864, 4.896], [3.684, 0.663, 4.547], [5.499, 1.968, 7.734], [9.085, 10.19, 4.684], [10.029, 9.35, 10.378], [10.595, 1.426, 1.487], [4.927, 8.363, 9.218], [3.016, 2.812, 10.088], [8.975, 5.542, 4.824], [6.405, 8.349, 5.751], [2.853, 1.901, 6.619], [10.053, 5.757, 2.429], [6.34, 4.353, 0.325], [9.837, 1.761, 10.723], [1.26, 0.167, 5.439], [11.602, 3.739, 0.265], [1.277, 4.74, 9.437], [6.39, 6.2, 10.233], [4.979, 2.185, 1.756], [2.656, 10.089, 4.351], [9.974, 8.331, 2.952], [3.327, 0.768, 11.731], [1.056, 4.64, 2.509], [7.924, 2.407, 1.327], [9.702, 3.326, 3.413], [1.766, 5.646, 0.509], [8.398, 4.597, 10.324], [11.453, 4.895, 4.568], [0.291, 2.73, 6.036], [7.909, 11.083, 11.015], [1.148, 7.435, 4.894], [9.145, 7.032, 9.822], [10.599, 5.081, 8.879], [8.048, 2.133, 8.538], [8.292, 5.557, 7.756], [5.278, 10.415, 4.373], [9.376, 11.47, 8.698], [10.017, 0.94, 5.787], [0.738, 6.869, 7.636], [10.889, 1.803, 8.116], [0.02, 10.093, 4.132], [2.253, 2.993, 0.748], [0.354, 7.268, 2.058], [8.475, 0.779, 3.463], [4.739, 3.405, 5.234], [1.088, 9.602, 6.526], [7.297, 11.498, 5.939], [5.478, 10.717, 9.979], [3.711, 4.234, 7.734], [1.856, 2.465, 4.092], [2.813, 6.598, 2.959], [11.738, 7.266, 10.283], [2.27, 4.908, 5.285], [3.831, 11.282, 2.289], [5.896, 11.663, 0.591], [5.541, 6.408, 7.43]], "Si": [[6.393, 11.648, 10.921], [9.081, 5.547, 9.185], [10.706, 2.218, 6.556], [1.174, 4.156, 0.929], [5.816, 9.65, 8.825], [5.446, 7.036, 5.932], [6.799, 4.687, 10.657], [10.039, 4.865, 3.781], [1.264, 10.434, 5.12], [2.35, 1.98, 11.323], [6.485, 2.243, 8.99], [10.255, 7.785, 10.727], [1.546, 6.197, 2.052], [3.881, 11.053, 3.891], [2.352, 1.341, 5.18], [10.575, 7.219, 1.963], [6.033, 4.254, 4.744]]}}, "structure_relaxed_by_dft": {"cubic_cell_side_angstrom": 11.729, "positions_angstrom": {"Ge": [[2.614, 6.519, 4.69], [9.455, 1.35, 8.892], [11.086, 2.037, 11.612], [0.242, 5.944, 9.102], [5.095, 6.631, 9.062], [6.333, 3.119, 1.64], [6.111, 10.012, 5.742], [9.142, 1.888, 2.375], [8.627, 10.149, 9.535], [4.212, 2.791, 6.739], [0.993, 3.817, 4.548], [8.635, 0.004, 4.987], [2.99, 4.31, 9.171], [8.463, 4.632, 6.24], [4.436, 0.544, 1.191], [0.418, 7.886, 6.433], [10.209, 8.958, 4.531]], "O": [[7.065, 3.695, 5.821], [0.846, 1.391, 10.929], [3.707, 5.803, 9.738], [10.444, 7.978, 5.993], [7.35, 9.274, 8.693], [3.866, 7.346, 5.556], [5.244, 10.134, 7.262], [6.01, 3.752, 9.418], [9.902, 7.587, 0.517], [6.441, 3.935, 3.173], [9.734, 3.537, 6.481], [6.315, 1.365, 10.222], [5.797, 5.784, 4.858], [3.624, 0.575, 4.505], [5.41, 1.914, 7.675], [8.903, 10.011, 4.916], [9.993, 9.302, 10.196], [10.556, 1.398, 1.444], [4.84, 8.335, 9.182], [3.094, 2.703, 9.883], [8.833, 5.489, 4.749], [6.424, 8.258, 5.696], [2.774, 1.857, 6.525], [9.871, 5.635, 2.318], [6.217, 4.272, 0.326], [9.738, 1.753, 10.567], [1.167, 0.161, 5.317], [11.498, 3.734, 0.24], [1.298, 4.626, 9.469], [6.343, 6.201, 10.205], [4.909, 2.116, 1.811], [2.543, 9.911, 4.289], [9.726, 8.132, 3.091], [3.319, 0.722, 11.593], [1.122, 4.592, 2.477], [7.851, 2.324, 1.279], [9.574, 3.229, 3.411], [1.727, 5.683, 0.492], [8.321, 4.544, 10.273], [11.327, 4.886, 4.445], [0.326, 2.71, 5.818], [7.893, 11.005, 10.867], [1.117, 7.356, 4.928], [9.062, 6.983, 9.767], [10.518, 5.018, 8.839], [7.98, 2.173, 8.383], [8.212, 5.53, 7.711], [5.188, 10.19, 4.275], [9.266, 11.382, 8.483], [9.878, 0.984, 5.71], [0.858, 6.798, 7.701], [10.867, 1.805, 7.992], [11.622, 9.914, 4.166], [2.303, 3.03, 0.621], [0.266, 7.205, 2.108], [8.474, 0.602, 3.347], [4.695, 3.295, 5.13], [1.05, 9.526, 6.537], [7.094, 11.501, 5.817], [5.449, 10.724, 9.836], [3.653, 4.221, 7.576], [1.882, 2.413, 3.918], [2.781, 6.648, 2.923], [11.641, 7.168, 10.313], [2.299, 4.858, 5.14], [3.735, 11.082, 2.23], [5.893, 11.545, 0.61], [5.531, 6.367, 7.393]], "Si": [[6.386, 11.594, 10.818], [9.002, 5.497, 9.135], [10.654, 2.236, 6.435], [1.204, 4.159, 0.862], [5.727, 9.603, 8.72], [5.428, 6.977, 5.892], [6.719, 4.665, 10.571], [9.889, 4.794, 3.709], [1.176, 10.295, 5.089], [2.378, 1.94, 11.134], [6.428, 2.27, 8.882], [10.16, 7.758, 10.663], [1.514, 6.206, 2.038], [3.789, 10.851, 3.834], [2.285, 1.314, 5.074], [10.369, 7.147, 1.993], [5.983, 4.178, 4.704]]}}, "run_times": ["melt and quench on the learned potential PET-MAD-S 1.6 (with VASP's single points, to correct its pressure), 6 runs (102 atoms): 4,140 to 12,343 s each on 4 vCPUs (AMD EPYC, Intel Xeon).", "r²SCAN+rVV10 relaxation in VASP, 6 runs (102 atoms): 660 to 1,253 s each on 16 vCPUs (AMD EPYC, Intel Xeon).", "r²SCAN response to a field in VASP, 4 runs (102 atoms): 1,371 to 3,513 s each on 16 vCPUs (AMD EPYC, Intel Xeon).", "r²SCAN+rVV10 force constants in VASP, 4 runs (102 atoms): 1,159 to 1,929 s each on 16 vCPUs (AMD EPYC).", "r²SCAN+rVV10 elastic constants in VASP, 6 runs (102 atoms): 1,982 to 3,328 s each on 16 vCPUs (AMD EPYC, Intel Xeon).", "HSE06 levels in VASP, 4 runs (102 atoms): 207 to 339 s each on 16 vCPUs (AMD EPYC).", "r²SCAN optical spectrum in VASP, 4 runs (102 atoms): 770 to 1,156 s each on 16 vCPUs (AMD EPYC, Intel Xeon).", "r²SCAN response to a field in VASP (again, by damped steps, as the Born charges had missed their sum rule), 2 runs (102 atoms): 1,600 to 3,759 s each on 16 vCPUs (AMD EPYC, Intel Xeon)."]}